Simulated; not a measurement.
{"formula": "Rb2Ag2TiSe4", "space_group": "C222", "property": "spin–orbit splittings at the band edges", "method": {"name": "r²SCAN with spin–orbit coupling", "program": "dft", "known_error": "In our tests on 11 semiconductors with no atom heavier than tellurium, r²SCAN's split-off energies were typically 5% under the measured ones (in Carrier and Wei, arXiv:cond-mat/0403409), while its gaps are usually too narrow, and its spin splittings have had only one test against measurement (Sakano et al., arXiv:1205.3005)."}, "notes": ["The bands, and so the gap, were made self-consistent with spin–orbit coupling, with no atom moved.", "Coordinates of k are in the reciprocal axes of the conventional cell.", "The remaining notes are on the crystal's structure and ground state.", "r²SCAN+rVV10 puts Cu's and Ag's filled d levels too high, so such a compound's gap is typically 0.6 to 1.1 eV too narrow, and can close."], "values": {"r²SCAN_gap_without_the_coupling_eV": 1.58, "r²SCAN_gap_with_the_coupling_eV": 1.57, "valence_top_at": "near k = (0.49, 0.04, 0.49)", "conduction_bottom_at": "zone-boundary point k = (0, 1, 0)", "valence_spin_splitting_meV": 16, "conduction_spin_splitting_meV": 0, "conduction_spin_splitting_coefficient_α_eV_Å": 0.06}, "structure": {"cell": {"a": 6.137, "b": 13.607, "c": 6.1}, "sites": [["Rb", "4k", 0.25, 0.25, 0.268], ["Ag", "2a", 0, 0, 0], ["Ag", "2c", 0.5, 0, 0.5], ["Ti", "2b", 0, 0.5, 0], ["Se", "8l", 0.2229, 0.3913, 0.7781]], "relaxed_in": "r²SCAN+rVV10", "starting_structure": "a calculated one, made by putting other elements into a structure from the Materials Project or the Crystallography Open Database and relaxing it with the learned potential PET-OMat"}, "ground_state": {"method": "r²SCAN+rVV10", "program": "dft", "energy_above_hull_meV_per_atom": 0, "magnetic_order": "none"}, "notes_on_the_results": {"notes": ["Without the coupling, neither edge is a threefold level that lies clear of the other bands, so no split-off energy is given.", "Spins at the valence edge: the band's two branches lie 16 meV apart. The edge is a valley away from the k-points at which time reversal makes them meet, so it has no linear coefficient. Of such points the band comes nearest to the edge at the zone-boundary point k = (0.5, 0.5, 0.5), 9.6 meV lower, near which its branches part by 2αk, with α of 0.07 eV Å along [2 3 0] and next to nothing across it.", "Spins at the conduction edge: the band's two branches lie within 1 meV of each other. Near the zone-boundary point k = (0, 1, 0) they part by 2αk, with a linear coefficient α of 0.06 eV Å along [1 0 0], under 0.05 along [0 0 1], and next to nothing at right angles to both. The spins turn the opposite way to k as k goes round the point, in Dresselhaus's pattern. Their component along any one axis makes up at most 74% of their squared length, with each direction of k weighted by its splitting squared. Rashba's pattern makes up 0% of the spins' squared length, with the same weights."]}, "run_times": {"this_property": ["r²SCAN single point, 2 runs (9 atoms): 14 s (36 k-points) and 27 s (144 k-points) on 4 vCPUs (Intel Xeon).", "r²SCAN single point with band energies, 3 runs (9 atoms, 36 k-points): from 16 s (bands at 7 k-points) to 41 s (bands at 63 k-points) on 4 vCPUs (Intel Xeon), summing to 83 s.", "r²SCAN+SOC single point with band energies (9 atoms, 36 k-points, with a search for the band edges over many further k-points): 64 s on 16 vCPUs (Intel Xeon).", "Together these used 25 vCPU-minutes."]}}